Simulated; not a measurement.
{"formula": "Sr2MgSb2", "space_group": "Cmc2_1", "property": "Raman spectrum", "method": {"name": "harmonic modes at Γ, from force constants by displacements in r²SCAN+rVV10, and Born charges and Raman tensors by perturbation theory in r²SCAN, with Placzek's formula for a powder's areas at 532 nm and 300 K, off resonance", "program": "The DFT code, with our own scripts for the modes, their symmetries and their areas", "known_error": "In our tests on 40 insulators, half of 110 measured Raman lines were met within 1.4%, and nine in ten within 7%; the line of largest area was the one that is measured strongest in 8 of 10 crystals (whose spectra we took from memory), and no efficiency was set against a measured one."}, "notes": ["Strongest means of largest area. Widths aren't calculated, and a narrow line may stand taller.", "Only a few kinds of bond are examined in naming a mode's motion, so it may also stretch others.", "Stability away from Γ wasn't calculated.", "The values leave out spin–orbit coupling.", "The remaining notes are on the crystal's structure and ground state.", "Without spin–orbit coupling, a narrow gap in r²SCAN+rVV10 of a compound of Sb, Te, Hg or Tl can be too wide as well as too narrow.", "With spin–orbit coupling a gap in r²SCAN+rVV10 is usually too narrow, so it needn't be nearer the real one than the gap without."], "caution": "Some of these results are doubtful; see the notes after them.", "values": {"lines_allowed_by_symmetry": 27, "strongest_line_cm-1": 108, "strongest_line_percent_of_area": 16, "strongest_line_efficiency_1e-9_per_cm_per_sr": 530, "total_efficiency_1e-9_per_cm_per_sr": 3200, "lines": [{"frequency_cm-1": 61, "symmetry": "A1", "area_percent_of_strongest": 7, "kinetic_energy_and_motion": "Sb 67%, Sr 31%"}, {"frequency_cm-1": 66, "symmetry": "B2", "area_percent_of_strongest": "<1", "kinetic_energy_and_motion": "Sb 60%, Sr 38%"}, {"frequency_cm-1": 68, "symmetry": "A2", "area_percent_of_strongest": 34, "kinetic_energy_and_motion": "Sr 48%, Sb 48%"}, {"frequency_cm-1": 76, "symmetry": "A1", "area_percent_of_strongest": 37, "kinetic_energy_and_motion": "Sb 58%, Sr 39%"}, {"frequency_cm-1": 79, "symmetry": "A1", "area_percent_of_strongest": 80, "kinetic_energy_and_motion": "Sr 83%"}, {"frequency_cm-1": 80, "symmetry": "B1", "area_percent_of_strongest": 13, "kinetic_energy_and_motion": "Sr 61%, Sb 39%"}, {"frequency_cm-1": 91, "symmetry": "B2", "area_percent_of_strongest": 17, "kinetic_energy_and_motion": "Sr 53%, Sb 45%"}, {"frequency_cm-1": 95, "symmetry": "A2", "area_percent_of_strongest": 29, "kinetic_energy_and_motion": "Sb 71%, Sr 24%"}, {"frequency_cm-1": 106, "symmetry": "B2", "area_percent_of_strongest": 14, "kinetic_energy_and_motion": "Sb 76%, Sr 23%"}, {"frequency_cm-1": 107, "symmetry": "B1", "area_percent_of_strongest": 37, "kinetic_energy_and_motion": "Sb 53%, Sr 41%"}, {"frequency_cm-1": 108, "symmetry": "A1", "area_percent_of_strongest": 100, "kinetic_energy_and_motion": "Sb 81%, Sr 17%"}, {"frequency_cm-1": 109, "symmetry": "A2", "area_percent_of_strongest": "<1", "kinetic_energy_and_motion": "Sr 76%, Sb 24%"}, {"frequency_cm-1": 112, "symmetry": "A2", "area_percent_of_strongest": 2, "kinetic_energy_and_motion": "Sr 51%, Sb 47%"}, {"frequency_cm-1": 113, "symmetry": "B2", "area_percent_of_strongest": 12, "kinetic_energy_and_motion": "Sb 64%, Sr 27%"}, {"frequency_cm-1": 119, "symmetry": "A1", "area_percent_of_strongest": 75, "kinetic_energy_and_motion": "Sr 59%, Sb 34%"}, {"frequency_cm-1": 125, "symmetry": "A1", "area_percent_of_strongest": 10, "kinetic_energy_and_motion": "Sr 71%, Sb 28%"}, {"frequency_cm-1": 125, "symmetry": "B2", "area_percent_of_strongest": 11, "kinetic_energy_and_motion": "Sr 61%, Sb 39%"}, {"frequency_cm-1": 129, "symmetry": "A1", "area_percent_of_strongest": 33, "kinetic_energy_and_motion": "Sr 54%, Sb 42%"}, {"frequency_cm-1": 133, "symmetry": "B2", "area_percent_of_strongest": "<1", "kinetic_energy_and_motion": "Sr 71%, Sb 24%"}, {"frequency_cm-1": 136, "symmetry": "B1", "area_percent_of_strongest": 6, "kinetic_energy_and_motion": "Sr 57%, Sb 43%"}, {"frequency_cm-1": 141, "symmetry": "B2", "area_percent_of_strongest": 11, "kinetic_energy_and_motion": "Sr 62%, Sb 28%"}, {"frequency_cm-1": 168, "symmetry": "A1", "area_percent_of_strongest": 25, "kinetic_energy_and_motion": "Mg 83%, Sb 16%; stretches Mg–Sb"}, {"frequency_cm-1": 198, "symmetry": "B2", "area_percent_of_strongest": 7, "kinetic_energy_and_motion": "Mg 72%, Sr 24%; stretches Mg–Sb"}, {"frequency_cm-1": 240, "symmetry": "B2", "area_percent_of_strongest": 6, "kinetic_energy_and_motion": "Mg 93%; stretches Mg–Sb"}, {"frequency_cm-1": 246, "symmetry": "A1", "area_percent_of_strongest": 31, "kinetic_energy_and_motion": "Mg 90%; stretches Mg–Sb"}, {"frequency_cm-1": 257, "symmetry": "B1", "area_percent_of_strongest": 2, "kinetic_energy_and_motion": "Mg 89%; stretches Mg–Sb"}, {"frequency_cm-1": 258, "symmetry": "A2", "area_percent_of_strongest": 15, "kinetic_energy_and_motion": "Mg 90%; stretches Mg–Sb"}], "optical_modes_by_where_symmetry_allows_them": {"Raman": "5A2", "Raman and infrared": "9A1 + 4B1 + 9B2"}, "mean_electronic_permittivity": 8.34}, "structure": {"cell": {"a": 4.766, "b": 17.834, "c": 7.938}, "sites": [["Sr", "4a", 0, 0.0293, 0], ["Sr", "4a", 0, 0.2027, 0.3264], ["Mg", "4a", 0, 0.4051, 0.1545], ["Sb", "4a", 0, 0.1713, 0.7423], ["Sb", "4a", 0, 0.4364, 0.7891]], "relaxed_in": "r²SCAN+rVV10", "starting_structure": "a calculated one, made by putting other elements into a structure from the Materials Project or the Crystallography Open Database and relaxing it with the learned potential PET-OMat"}, "ground_state": {"method": "r²SCAN+rVV10", "program": "dft", "energy_above_hull_meV_per_atom": 0, "magnetic_order": "none"}, "notes_on_the_results": {"notes": ["The line at 79 cm⁻¹ is 80% as strong as the strongest, so a small error could make them change places.", "A spectrum might not resolve the strongest and the lines at 106.5 and 108.9 cm⁻¹. As one line, they would have an efficiency of 728 × 10⁻⁹ per cm and steradian, but only vibrations that symmetry makes equal count as one line here.", "In the vibration at 108 cm⁻¹, with the largest move of an atom taken as 0.1 Å, the first-order changes of length include 0.00 to +0.08 Å for Mg–Sb (2.83 to 3.02 Å long, and changing most at 3.02) and −0.07 to +0.05 Å for Sr–Sb (3.26 to 3.45 Å long, and changing most at 3.45).", "For the three strongest lines, the sites with at least 15% of the kinetic energy are: Sb2 (58%) and Sb1 (23%) in the A1 line at 108 cm⁻¹; Sr2 (47%) and Sr1 (36%) in the A1 line at 79 cm⁻¹; Sr2 (41%), Sb1 (24%) and Sr1 (18%) in the A1 line at 119 cm⁻¹. An element's sites are numbered in the structure's order.", "With a least direct gap of only 1.40 eV in r²SCAN+rVV10, the Raman strengths are rough, and in our test a gap of 1.2 eV gave ZnO the wrong strongest line. They grow fast as a gap narrows, so any error in the gap shows in them, and a laser of 2.33 eV that is near the real gap, or above it, gives other strengths, by resonance.", "Polar modes are given at their transverse frequencies, with only the Raman area that is scattered within about 15 cm⁻¹ of those. Their longitudinal and oblique waves scatter at other frequencies, up to 272 cm⁻¹, and are left out of the lines, the total and the shares."]}, "run_times": {"this_property": ["r²SCAN+rVV10 finite-difference Γ-point phonons with their ground state (10 atoms, 80 k-points): 1.8 min on 16 vCPUs (AMD EPYC).", "r²SCAN DFPT permittivity and Born charges with their ground state (10 atoms, 80 k-points, 270-point k-mesh for the density and further k-points of its own for the field's response): 58 s on 16 vCPUs (AMD EPYC).", "r²SCAN DFPT Raman tensors and χ⁽²⁾ with their ground state (10 atoms, 75 k-points, 320-point k-mesh for the density and further k-points of its own for the field's response): 9.2 min on 16 vCPUs (AMD EPYC).", "Together these used 3.2 vCPU-hours."]}}